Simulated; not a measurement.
{"formula": "Ba3MgRu2O9", "space_group": "P6_3/mmc", "property": "effective masses", "method": {"name": "r²SCAN without spin–orbit coupling or phonons, as the bare bands' conductivity masses, averaged over each edge's carriers at 300 K", "program": "The DFT code and BoltzTraP2 26.3.1", "known_error": "We have no test on magnets or on bands as narrow as its electrons' and holes', whose masses depend strongly on the functional, and whose real carriers often hop as small polarons."}, "notes": ["A carrier's mass is the harmonic mean over directions.", "The distance to the next band is the least at one k-point, among the states within 0.1 eV of the edge.", "The moments are held in their order, which a real crystal may have lost at 300 K. Another order, even of nearly the same energy, can halve or double a heavy mass.", "The remaining notes are on the crystal's structure and ground state.", "r²SCAN can choose the wrong magnetic order, or give one to a crystal that really has none."], "caution": "Some of these results are doubtful; see the notes after them.", "values": {"electron_mass_mₑ": 3.4, "electron_masses_by_direction_mₑ": {"in the ab plane": 2.6, "along c": 11}, "electron_density_of_states_mass_mₑ": 7.9, "effective_density_of_conduction_states_at_300_K_per_cm3": 5.6e+20, "conduction_bottom_at": "M", "distance_to_the_next_conduction_band_of_its_spin_eV": 0.0, "hole_mass_mₑ": 4.2, "hole_masses_by_direction_mₑ": {"in the ab plane": 6.1, "along c": 2.6}, "hole_density_of_states_mass_mₑ": 7.2, "effective_density_of_valence_states_at_300_K_per_cm3": 4.8e+20, "valence_top_at": "M", "distance_to_the_next_valence_band_of_its_spin_eV": 0.0}, "structure": {"cell": {"a": 5.773, "c": 14.167}, "sites": [["Ba", "2b", 0, 0, 0.25], ["Ba", "4f", "1/3", "2/3", 0.0905], ["Mg", "2a", 0, 0, 0], ["Ru", "4f", "1/3", "2/3", 0.6536], ["O", "6h", 0.5165, 0.033, 0.25], ["O", "12k", 0.1717, 0.3434, 0.5833]], "relaxed_in": "r²SCAN", "starting_structure": "a calculated one from the Materials Project"}, "ground_state": {"method": "r²SCAN", "program": "dft", "energy_above_hull_meV_per_atom": 0, "magnetic_order": "antiferromagnetic"}, "notes_on_the_results": {"notes": ["The gap of these bands, 1.37 eV, is well under HSE06's, 2.68, so their edges may be other states than the real ones, or have other shapes.", "A check of the slopes at some points suggests that the interpolation makes the holes about 8% too light.", "The remaining notes are on the crystal's structure and ground state.", "Against the structure on which the magnetic orders were first compared, the lowest one's relaxation strains the crystal by up to 1.8% and shifts atoms by up to 0.11 Å.", "Without a U, the gap in r²SCAN of a compound with moments on an open d shell can be several times too narrow.", "The ground state leaves out spin–orbit coupling, which is strong on Ru, and can change or remove the moments, and with them the order and any gap."]}, "run_times": {"this_property": ["r²SCAN single point with band energies, 5 runs (30 atoms, 147 k-points, spin-polarised): from 35 s (bands at 16 k-points) to 4.3 min (bands at 320 k-points) on 16 vCPUs, summing to 11 min.", "BoltzTraP2, band interpolation and Boltzmann transport (30 atoms, 24 bands, 173 irreducible k-points): 6 s on 4 vCPUs (AMD EPYC).", "Together these used 3.1 vCPU-hours."]}}